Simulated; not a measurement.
{"material": "Fm-3m CoSi₂(111) on Fm-3m HfC(100)", "family": "joints between two conductors", "design": {"substrate": "HfC", "film": "CoSi2", "fit": 1}, "method": "One abrupt interface between two stoichiometric slabs in vacuum, at 0 K, with the film strained to the substrate. Indices are on the axes of each space group's standard setting. Each crystal was relaxed beforehand in r²SCAN+rVV10 in VASP. The learned potential PET-MAD ranked its faces and endings, and with D3 chose the arrangement, and but for magnetic metals and some other magnets set the film's thinning and inner displacements and each slab's far face, which DFT holds as they are. r²SCAN+rVV10 in our DFT code (PAW, 480 eV, dipole correction) relaxed up to 6 Å on each side of the interface, and the same atoms of each slab alone, for up to three pairs of endings. The values are those of the pair with the highest work of separation less the cost of its two cuts, which is the potential's.", "check_against_measurements": {"summary": "The works were compared with published values for 30 pairs. The 6 pairs of solid elements, whose values rest on estimated surface energies, were 0.27 J/m² off (root mean square), but the 24 of a metal on a carbide, nitride or boride, mostly measured as liquid drops and then raised by 28% (the median by which the solid metals' calculated surface energies exceed their liquids' measured surface tensions), were 1.3 J/m² too high on average, and their differences hardly beat predicting none (1.15 against 1.26 J/m²). The work functions of 41 faces, nearly all of elements, were 0.31 eV off, and 0.11 eV too low on average. Works between other compounds, and the distance, are unchecked. About a fifth of the library was added after this comparison: most of its magnets, ordered alloys and semimetals, every crystal of over 24 atoms, and those with Pr, Nd or a noble gas.", "properties": {"work of separation": {"bar": "missed, with an error in a change of 1.18 J/m², against a bar of 0.45 and 1.44 for predicting no change", "least_change_taken_as_resolved": "1.45 J/m²"}, "contact potential": {"bar": "missed, with an error in a change of 0.41 eV, against a bar of 0.30 and 0.82 for predicting no change", "least_change_taken_as_resolved": "0.45 eV"}}}, "warnings": ["Nothing tests whether the two crystals would react, or whether this interface could be grown. Other faces, endings or oxygen contents can give very different values."], "substrate": {"formula": "HfC", "space_group": "Fm-3m", "lattice_lengths_A": [4.632, 4.632, 4.632], "face": "(100)", "cells_in_the_ending": 1, "outer_planes_before_relaxing": "HfC, HfC at 2.3 Å", "bare_work_function_eV": 4.21}, "film": {"formula": "CoSi2", "space_group": "Fm-3m", "lattice_lengths_A": [5.308, 5.308, 5.308], "face": "(111)", "cells_in_the_ending": 1, "outer_planes_before_relaxing": "Si, Co at 0.8 Å, Si at 1.5 Å", "note": "The lattice lengths are the unstrained crystal's, and the bare levels the strained film's.", "bare_work_function_eV": 5.22}, "fit": "7 cells of CoSi₂(111) on 8 of HfC(100), with [1-21] along [011], in 85.8 Å² and 164 atoms; the film is strained by +0.8% and −0.3% in the plane and −0.1% along its normal", "values": {"work_of_separation_J_per_m2": 2.63, "shortest_distance_across_A": 1.91, "contact_potential_eV": 1.01}, "standard_errors": {}, "definitions": {"work_of_separation_J_per_m2": "The energy to part the interface into two relaxed slabs, with the film still strained.", "shortest_distance_across_A": "The shortest distance between an atom of the substrate and one of the film.", "contact_potential_eV": "The film's work function less the substrate's, on the bare faces that join."}, "search": ["the learned potential PET-MAD, with D3's dispersion, relaxed 32 placings, and has a work of separation of 2.83 J/m² for this one", "HfC ends, before relaxing and in one cell of its face, in HfC, HfC at 2.3 Å", "CoSi₂ ends, before relaxing and in one cell of its face, in Si, Co at 0.8 Å, Si at 1.5 Å"], "other_endings": [], "bonding": "shortest distance across 1.91 Å (Si–C, the film's atom first); contacts within 1.17 times their covalent radii and 0.7 Å of both atoms' shortest: Si–C 7.0 per nm² at 1.91–2.09 Å, Si–Hf 5.8 per nm² at 2.65–3.32 Å, Co–Hf 9.3 per nm² at 2.71–3.04 Å", "structure": {"cell_A": [[-6.551, 0.0, 0.0], [-3.275, -13.101, 0.0], [0.0, 0.0, 34.56]], "symbols": "Hf C Hf C Hf C Hf C Hf C Hf C Hf C Hf C Hf C Hf C Hf C Hf C Hf C Hf C Hf C Hf C Hf C Hf C Hf C Hf C Hf C Hf C Hf C Hf C Hf C Hf C Hf C Hf C Hf C Hf C Hf C Hf C Hf C Hf C Hf C Hf C Hf C Hf C Hf C Hf C Si Co Si Si Co Si Si Co Si Si Co Si Si Co Si Si Co Si Si Co Si Si Co Si Si Co Si Si Co Si Si Co Si Si Co Si Si Co Si Si Co Si Si Co Si Si Co Si Si Co Si Si Co Si Si Co Si Si Co Si Si Co Si Si Co Si Si Co Si Si Co Si Si Co Si Si Co Si Si Co Si Si Co Si", "substrate_atoms": 80, "positions_from_the_learned_potential_A": [[-6.55, -9.83, 6.6], [-4.91, -8.19, 6.52], [-4.91, -8.19, 8.86], [-6.55, -9.83, 8.8], [-6.55, -9.83, 11.14], [-4.91, -8.19, 11.14], [-4.93, -8.19, 13.41], [-6.57, -9.83, 13.49], [-6.53, -9.84, 15.72], [-4.91, -8.21, 15.68], [-6.55, -6.55, 6.6], [-4.91, -4.92, 6.52], [-4.91, -4.91, 8.86], [-6.55, -6.55, 8.8], [-6.55, -6.55, 11.14], [-4.91, -4.91, 11.14], [-4.93, -4.91, 13.4], [-6.56, -6.56, 13.5], [-6.54, -6.54, 15.74], [-4.9, -4.89, 15.67], [-6.55, -3.28, 6.6], [-4.91, -1.64, 6.52], [-4.91, -1.64, 8.86], [-6.55, -3.28, 8.8], [-6.55, -3.28, 11.14], [-4.91, -1.64, 11.14], [-4.91, -1.63, 13.4], [-6.57, -3.27, 13.48], [-6.54, -3.27, 15.71], [-4.9, -1.6, 15.69], [-3.28, -9.83, 6.6], [-8.19, -8.19, 6.52], [-8.19, -8.19, 8.86], [-3.28, -9.83, 8.8], [-3.28, -9.83, 11.14], [-8.19, -8.19, 11.14], [-8.17, -8.18, 13.43], [-3.26, -9.83, 13.46], [-3.32, -9.82, 15.64], [-8.19, -8.12, 16.03], [-3.28, -6.55, 6.6], [-1.64, -4.92, 6.52], [-1.64, -4.91, 8.86], [-3.28, -6.55, 8.8], [-3.28, -6.55, 11.14], [-1.64, -4.91, 11.14], [-1.62, -4.92, 13.44], [-3.27, -6.56, 13.43], [-3.35, -6.54, 15.61], [-1.63, -4.93, 15.9], [-3.28, -3.28, 6.6], [-1.64, -1.64, 6.52], [-1.64, -1.64, 8.86], [-3.28, -3.28, 8.8], [-3.28, -3.28, 11.14], [-1.64, -1.64, 11.14], [-1.62, -1.65, 13.39], [-3.27, -3.27, 13.44], [-3.32, -3.29, 15.62], [-1.62, -1.67, 16.03], [-3.28, -0.0, 6.6], [-4.91, -11.47, 6.52], [-4.91, -11.46, 8.86], [-3.28, -0.0, 8.8], [-3.28, 0.0, 11.14], [-4.91, -11.46, 11.14], [-4.91, -11.47, 13.41], [-3.28, -0.0, 13.45], [-3.25, -0.03, 15.64], [-4.9, -11.5, 15.7], [-0.0, -0.0, 6.6], [-8.19, -11.47, 6.52], [-8.19, -11.46, 8.86], [-0.0, -0.0, 8.8], [0.0, 0.0, 11.14], [-8.19, -11.46, 11.14], [-8.17, -11.45, 13.39], [-0.0, -0.0, 13.45], [-9.79, -13.08, 15.64], [-8.17, -11.44, 16.03], [-2.83, -8.47, 28.04], [-7.2, -8.48, 27.42], [-8.3, -10.35, 26.66], [-7.19, -8.47, 25.13], [-8.29, -10.34, 24.36], [-2.84, -8.47, 23.6], [-8.3, -10.37, 22.08], [-2.81, -8.47, 21.36], [-7.22, -8.47, 20.51], [-2.84, -8.44, 19.15], [-7.25, -8.5, 18.05], [-8.41, -10.42, 17.76], [-6.1, -10.35, 28.04], [-3.92, -10.35, 27.42], [-5.02, -12.22, 26.66], [-3.92, -10.34, 25.13], [-5.02, -12.22, 24.36], [-6.12, -10.34, 23.6], [-5.02, -12.2, 22.07], [-6.16, -10.34, 21.26], [-3.93, -10.34, 20.67], [-6.16, -10.31, 19.01], [-3.94, -10.24, 18.46], [-4.99, -11.96, 17.56], [-2.83, -0.99, 28.04], [-0.65, -0.99, 27.42], [-1.75, -2.86, 26.66], [-0.64, -0.98, 25.13], [-1.74, -2.86, 24.36], [-2.84, -0.98, 23.6], [-1.75, -2.83, 22.08], [-2.84, -0.94, 21.28], [-0.68, -0.99, 20.5], [-2.89, -0.94, 19.05], [-0.72, -0.92, 18.05], [-1.87, -2.76, 17.75], [-9.38, -12.22, 28.04], [-7.2, -12.22, 27.42], [-5.02, -0.99, 26.66], [-7.19, -12.21, 25.13], [-5.02, -0.99, 24.36], [-9.39, -12.21, 23.6], [-5.02, -1.0, 22.07], [-9.39, -12.26, 21.28], [-7.23, -12.21, 20.51], [-9.44, -12.25, 19.05], [-7.27, -12.27, 18.07], [-4.99, -1.21, 17.56], [-2.83, -4.73, 28.04], [-7.2, -4.74, 27.42], [-1.75, -6.6, 26.66], [-7.19, -4.73, 25.13], [-1.74, -6.6, 24.36], [-2.84, -4.73, 23.6], [-1.72, -6.6, 22.09], [-2.81, -4.72, 21.36], [-7.23, -4.74, 20.49], [-2.83, -4.75, 19.13], [-7.29, -4.73, 17.98], [-1.88, -6.66, 17.75], [-6.1, -2.86, 28.04], [-3.92, -2.86, 27.42], [-5.02, -4.73, 26.66], [-3.92, -2.86, 25.13], [-5.02, -4.73, 24.36], [-6.12, -2.86, 23.6], [-5.03, -4.73, 22.07], [-6.16, -2.87, 21.23], [-3.93, -2.86, 20.67], [-6.18, -2.9, 18.98], [-3.96, -2.94, 18.45], [-4.95, -4.78, 17.57], [-6.1, -6.6, 28.04], [-3.92, -6.61, 27.42], [-5.02, -8.48, 26.66], [-3.92, -6.6, 25.13], [-5.02, -8.47, 24.36], [-6.12, -6.6, 23.6], [-5.03, -8.47, 22.07], [-6.14, -6.6, 21.24], [-3.92, -6.6, 20.67], [-6.17, -6.59, 18.98], [-3.96, -6.58, 18.43], [-4.94, -8.39, 17.59]], "relaxed_positions_A": [[-6.55, -9.83, 6.6], [-4.91, -8.19, 6.52], [-4.91, -8.19, 8.86], [-6.55, -9.83, 8.8], [-6.55, -9.83, 11.14], [-4.91, -8.19, 11.14], [-4.93, -8.19, 13.43], [-6.57, -9.83, 13.49], [-6.55, -9.84, 15.72], [-4.91, -8.22, 15.71], [-6.55, -6.55, 6.6], [-4.91, -4.92, 6.52], [-4.91, -4.91, 8.86], [-6.55, -6.55, 8.8], [-6.55, -6.55, 11.14], [-4.91, -4.91, 11.14], [-4.93, -4.91, 13.43], [-6.57, -6.55, 13.5], [-6.56, -6.55, 15.75], [-4.9, -4.89, 15.71], [-6.55, -3.28, 6.6], [-4.91, -1.64, 6.52], [-4.91, -1.64, 8.86], [-6.55, -3.28, 8.8], [-6.55, -3.28, 11.14], [-4.91, -1.64, 11.14], [-4.91, -1.62, 13.43], [-6.57, -3.27, 13.49], [-6.55, -3.27, 15.72], [-4.91, -1.59, 15.71], [-3.28, -9.83, 6.6], [-8.19, -8.19, 6.52], [-8.19, -8.19, 8.86], [-3.28, -9.83, 8.8], [-3.28, -9.83, 11.14], [-8.19, -8.19, 11.14], [-8.18, -8.18, 13.43], [-3.27, -9.84, 13.47], [-3.32, -9.82, 15.66], [-8.18, -8.16, 15.92], [-3.28, -6.55, 6.6], [-1.64, -4.92, 6.52], [-1.64, -4.91, 8.86], [-3.28, -6.55, 8.8], [-3.28, -6.55, 11.14], [-1.64, -4.91, 11.14], [-1.63, -4.92, 13.43], [-3.27, -6.55, 13.46], [-3.34, -6.55, 15.65], [-1.63, -4.93, 15.89], [-3.28, -3.28, 6.6], [-1.64, -1.64, 6.52], [-1.64, -1.64, 8.86], [-3.28, -3.28, 8.8], [-3.28, -3.28, 11.14], [-1.64, -1.64, 11.14], [-1.63, -1.66, 13.4], [-3.27, -3.27, 13.46], [-3.33, -3.29, 15.66], [-1.62, -1.67, 16.03], [-3.28, -0.0, 6.6], [-4.91, -11.47, 6.52], [-4.91, -11.46, 8.86], [-3.28, -0.0, 8.8], [-3.28, 0.0, 11.14], [-4.91, -11.46, 11.14], [-4.91, -11.48, 13.43], [-3.27, 0.0, 13.46], [-3.24, -0.03, 15.66], [-4.91, -11.52, 15.72], [-0.0, -0.0, 6.6], [-8.19, -11.47, 6.52], [-8.19, -11.46, 8.86], [-0.0, -0.0, 8.8], [0.0, 0.0, 11.14], [-8.19, -11.46, 11.14], [-8.18, -11.45, 13.4], [0.0, -0.0, 13.46], [-9.79, -13.08, 15.66], [-8.17, -11.44, 16.03], [-2.83, -8.45, 28.11], [-7.21, -8.46, 27.5], [-8.3, -10.33, 26.73], [-7.2, -8.45, 25.2], [-8.3, -10.32, 24.43], [-2.85, -8.45, 23.67], [-8.31, -10.36, 22.14], [-2.83, -8.46, 21.42], [-7.22, -8.46, 20.56], [-2.83, -8.42, 19.19], [-7.24, -8.46, 18.08], [-8.4, -10.4, 17.8], [-6.11, -10.33, 28.11], [-3.93, -10.33, 27.5], [-5.03, -12.2, 26.73], [-3.93, -10.32, 25.2], [-5.03, -12.19, 24.43], [-6.13, -10.32, 23.67], [-5.03, -12.19, 22.14], [-6.16, -10.33, 21.33], [-3.95, -10.32, 20.72], [-6.14, -10.29, 19.05], [-3.92, -10.22, 18.5], [-4.98, -11.94, 17.6], [-2.83, -0.97, 28.11], [-0.66, -0.97, 27.5], [-1.75, -2.84, 26.73], [-0.65, -0.96, 25.2], [-1.75, -2.84, 24.43], [-2.85, -0.96, 23.67], [-1.76, -2.81, 22.14], [-2.85, -0.94, 21.35], [-0.69, -0.96, 20.54], [-2.88, -0.93, 19.09], [-0.7, -0.89, 18.11], [-1.85, -2.75, 17.8], [-9.39, -12.2, 28.11], [-7.21, -12.2, 27.5], [-5.03, -0.97, 26.73], [-7.2, -12.19, 25.2], [-5.03, -0.96, 24.43], [-9.4, -12.19, 23.67], [-5.03, -0.98, 22.13], [-9.4, -12.23, 21.35], [-7.24, -12.21, 20.54], [-9.43, -12.22, 19.09], [-7.25, -12.26, 18.12], [-4.98, -1.2, 17.6], [-2.83, -4.71, 28.11], [-7.21, -4.71, 27.5], [-1.75, -6.58, 26.73], [-7.2, -4.71, 25.2], [-1.75, -6.58, 24.43], [-2.85, -4.71, 23.67], [-1.74, -6.59, 22.15], [-2.83, -4.71, 21.42], [-7.22, -4.71, 20.56], [-2.82, -4.72, 19.18], [-7.25, -4.7, 18.06], [-1.86, -6.59, 17.85], [-6.11, -2.84, 28.11], [-3.93, -2.84, 27.5], [-5.03, -4.71, 26.73], [-3.93, -2.84, 25.2], [-5.03, -4.71, 24.43], [-6.13, -2.84, 23.67], [-5.05, -4.71, 22.13], [-6.16, -2.83, 21.32], [-3.95, -2.84, 20.72], [-6.14, -2.87, 19.04], [-3.93, -2.93, 18.5], [-4.95, -4.77, 17.62], [-6.11, -6.58, 28.11], [-3.93, -6.59, 27.5], [-5.03, -8.46, 26.73], [-3.93, -6.58, 25.2], [-5.03, -8.45, 24.43], [-6.13, -6.58, 23.67], [-5.05, -8.46, 22.13], [-6.16, -6.58, 21.33], [-3.95, -6.58, 20.73], [-6.12, -6.57, 19.04], [-3.93, -6.57, 18.5], [-4.95, -8.37, 17.62]], "largest_force_eV_per_A": 0.05}, "run_times": ["structure search with the learned potential PET-MAD and D3 (164 atoms): 261 s on 16 vCPUs (AMD EPYC).", "r²SCAN+rVV10 relaxation of a slab in our DFT code, 3 runs (80 to 164 atoms): 60 to 594 s each on 16 vCPUs (AMD EPYC, Intel Xeon).", "r²SCAN+rVV10 single point of a slab in our DFT code, 3 runs (80 to 164 atoms): 66 to 859 s each on 16 vCPUs (AMD EPYC, Intel Xeon)."]}